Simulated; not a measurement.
{"formula": "C16H18", "space_group": "P2_1/c", "property": "orbital make-up of the electronic states", "method": {"name": "r²SCAN+rVV10, with Löwdin's projections of the states", "program": "our DFT code", "known_error": "In our tests on 61 crystals, our DFT code and VASP agreed within 0.05 eV on a centre and 1 point on a share nine times in ten, but another choice of orbitals often changes a share by 10 to 60% of itself, and typically moves a centre by 0.1 eV, or by 0.3 for an early metal's d and 0.7 for a metal's p."}, "notes": ["Our DFT code projects the states on free atoms' orbitals, made orthogonal by Löwdin's method, and our own script averages over energy, so counts and shares are approximate.", "A shell's centre is the mean energy of the middle 80% of its filled states, over all its element's atoms, and its marks are the means around their 10% and 90% points. Its count includes its share of the bonds, so a formally empty shell has one too.", "Energies are from the valence-band top, and states are counted down to −12 eV, or −17 for C 2p. A shell may have gaps between its marks, so its centre is a mean and needn't be a level. Weight in a distant band can pull a mark far out, and the centre too.", "The shares of the highest filled and the lowest empty state are means over any states that are degenerate with them. Those within 0.3 eV can differ, since a flatter band nearby can outweigh that state.", "The rest of the states lies in shells that aren't named, such as most elements' outer s, or in no orbital, as between the atoms.", "The remaining notes are on the crystal's structure and ground state.", "In a crystal of molecules, the gap in r²SCAN+rVV10 was typically 35 to 45% narrower than by G₀W₀ in our tests."], "values": {"filled_shells": {"C 2p": {"electrons_per_atom": 3.2, "centre_eV": -4.44, "lower_mark_eV": -10.6, "upper_mark_eV": -0.6}, "H 1s": {"electrons_per_atom": 0.7, "centre_eV": -4.78, "lower_mark_eV": -9.2, "upper_mark_eV": -2.1}}, "shares_within_0.3_eV_of_the_valence_band_top_percent": {"C 2p": 97, "H 1s": 2, "the rest": 1}, "shares_within_0.3_eV_of_the_conduction_band_bottom_percent": {"C 2p": 88, "H 1s": 3, "the rest": 9}, "shares_of_the_highest_filled_state_percent": {"C 2p": 97, "H 1s": 2, "the rest": 1}, "shares_of_the_lowest_empty_state_percent": {"C 2p": 84, "H 1s": 7, "the rest": 10}}, "structure": {"cell": {"a": 5.556, "b": 8.461, "c": 12.261, "beta": 92.48}, "sites": [["C", "4e", 0.0227, 0.1368, 0.1281], ["C", "4e", 0.0709, 0.5053, 0.4485], ["C", "4e", 0.0936, 0.5801, 0.1788], ["C", "4e", 0.1352, 0.6614, 0.277], ["C", "4e", 0.248, 0.5972, 0.0932], ["C", "4e", 0.3351, 0.7612, 0.2864], ["C", "4e", 0.4451, 0.6984, 0.1035], ["C", "4e", 0.4875, 0.7191, 0.7005], ["H", "4e", 0.0328, 0.2468, 0.0813], ["H", "4e", 0.061, 0.0021, 0.3293], ["H", "4e", 0.0598, 0.1079, 0.9051], ["H", "4e", 0.2061, 0.1076, 0.1575], ["H", "4e", 0.2137, 0.5314, 0.018], ["H", "4e", 0.2618, 0.5262, 0.4705], ["H", "4e", 0.3726, 0.6752, 0.8621], ["H", "4e", 0.3603, 0.1395, 0.7899], ["H", "4e", 0.4353, 0.214, 0.4633]], "relaxed_in": "r²SCAN+rVV10", "starting_structure": "a measured one from the Crystallography Open Database"}, "ground_state": {"method": "r²SCAN+rVV10", "program": "our DFT code", "energy_above_hull_meV_per_atom": 107, "magnetic_order": "none"}, "notes_on_the_results": {"notes": ["The remaining notes are on the crystal's structure and ground state.", "Its volume ends 10% smaller than in the measured structure from which it began. The calculation leaves out thermal and zero-point expansion."]}, "run_times": {"this_property": ["Our DFT code, r²SCAN+rVV10 single point with density of states (68 atoms, 45 k-points, 350-point k-mesh for the density of states): 2.4 min on 16 vCPUs (Intel Xeon)."]}}